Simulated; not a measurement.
{"formula": "BaGdAgS3", "space_group": "Cmcm", "property": "relaxed structure and formation energy", "method": {"name": "r²SCAN+rVV10", "program": "dft"}, "notes": ["A learned potential took the relaxation's first steps, and DFT finished it. No distortion of lower symmetry was looked for, except any that an order of spins or orbitals brings, so the crystal may be unstable against one.", "The hull is built from a list of measured and predicted phases of these elements, in the same method. Most of those were relaxed by a learned potential and then loosely by DFT, which in a few left the potential's cell as it was.", "In our tests the cohesive energies of 22 transition metals missed by 0.4 eV per atom on average, and a compound carries its elements' errors in proportion.", "A label such as S1 counts that element's sites, in the structure's order.", "Its gap is called direct or indirect in the zone of the magnetic cell, which is twice as large as the crystal's primitive cell and folds its bands.", "The gap in r²SCAN+rVV10 is typically 20 to 30% too narrow, by our tests.", "r²SCAN+rVV10 can choose the wrong magnetic order, or give one to a crystal that really has none."], "caution": "Some of these results are doubtful; see the notes after them.", "structure": {"cell": {"a": 4.133, "b": 13.639, "c": 10.349}, "sites": [["Ag", "4c", 0, 0.4687, 0.25], ["Ba", "4c", 0, 0.7466, 0.25], ["Gd", "4a", 0, 0, 0], ["S", "4c", 0, 0.0769, 0.25], ["S", "8f", 0, 0.3646, 0.0515]], "relaxed_in": "r²SCAN+rVV10", "before_relaxation": {"source": "a calculated one from the Alexandria database", "space_group": "Cmcm", "cell": {"a": 4.171, "b": 13.821, "c": 10.453}, "sites": [["Ag", "4c", 0, 0.4698, 0.25], ["Ba", "4c", 0, 0.747, 0.25], ["Gd", "4a", 0, 0, 0], ["S", "4c", 0, 0.0774, 0.25], ["S", "8f", 0, 0.3663, 0.0522]]}}, "values": {"formation_energy_eV_per_atom": -1.908, "energy_above_hull_meV_per_atom": 0, "cohesive_energy_eV_per_atom": 5.06, "band_gap_eV": 1.96, "gap_is_direct": false, "least_direct_gap_eV": 2.24, "density_g_per_cm3": 5.68, "volume_Å3_per_atom": 24.31, "magnetic_order": "antiferromagnetic", "kind_of_order_is_decided_in_this_method": true, "net_moment_μB_per_formula_unit": 0.0, "dimensions_of_bonding": 3, "is_polar": false, "nearest_neighbours_Å": {"Ag–S": 2.5, "Gd–S": 2.79, "Ba–S": 3.1}, "neighbours": {"Ag": "4 S (2 at 2.50 and 2 at 2.54 Å) and 4 Gd at 3.34 Å [AgS₄ tetrahedron]", "Ba": "8 S (2 at 3.10, 4 at 3.33 and 2 at 3.47 Å)", "Gd": "6 S (2 at 2.79 and 4 at 2.82 Å) and 4 Ag at 3.34 Å [GdS₆ octahedron, angles 86 to 94°]", "S1": "2 Ag at 2.54 Å, 2 Gd at 2.79 Å and 2 Ba at 3.10 Å", "S2": "1 Ag at 2.50 Å, 2 Gd at 2.82 Å and 3 Ba (2 at 3.33 and 1 at 3.47 Å)"}, "shortest_distances_of_other_pairs_Å": {"Ag–Ba": 3.67}, "lowest_mixture_of_other_formulas": [{"formula": "BaGd2S4", "space_group": "Pnma", "share_of_atoms": 0.467, "formation_energy_eV_per_atom": -2.462, "structure_is_from": "the Materials Project"}, {"formula": "Ba2GdAg5S6", "space_group": "C2/m", "share_of_atoms": 0.467, "formation_energy_eV_per_atom": -1.242, "structure_is_by_analogy": true}, {"formula": "BaS", "space_group": "Fm-3m", "share_of_atoms": 0.067, "formation_energy_eV_per_atom": -2.448, "structure_is_from": "the Materials Project"}], "energy_above_that_mixture_meV_per_atom": -16}, "notes_on_the_results": {"notes": ["Through its 4 S, Ag shares edges with 3 Ba and 4 Gd, and corners with 2 Ag (Ag–S–Ag 109°) and 4 Ba. Through its 8 S, Ba shares faces with 2 Ba, edges with 3 Ag, 4 Ba and 6 Gd, and corners with 4 Ag and 4 Gd. Through its 6 S, Gd shares edges with 4 Ag, 6 Ba and 2 Gd, and corners with 4 Ba and 2 Gd (Gd–S–Gd 136°).", "The formation energy is relative to fcc Ag, bcc Ba, ferromagnetic hcp Gd and orthorhombic S₈.", "Learned potentials relaxed some other structures of this formula and put them higher, and DFT didn't calculate them, so one may still be lower. The nearest is in space group C2/m, and is estimated to lie about 20 meV per atom higher.", "The relaxed crystal is itself among the listed phases, one from Alexandria."], "on_the_method": {"known_error": "On compounds with a large volume per atom in our tests, it missed measured formation enthalpies by 0.06 eV per atom and volumes by 1.7% on average. Its competing phases and elements may have used any of our builds. Put on one zero, their energies agreed within 0.13 meV per atom in nine of ten, but about one magnetic run in fifty ended in another state."}}, "run_times": {"relaxation_and_ground_state": ["The learned potential PET-OMat, first guess at the structure, which DFT may not use (12 atoms): 8 s on 4 vCPUs (Intel Xeon).", "r²SCAN+rVV10 single point, 10 runs (spin-polarised): from 17 s (12 atoms, 24 k-points, light settings) to 42 s (24 atoms, 15 k-points, light settings) on 4 vCPUs (Intel Xeon), summing to 4.5 min.", "r²SCAN+rVV10 single point, 5 runs (spin-polarised): from 9 s (24 atoms, 24 k-points, light settings) to 40 s (24 atoms, 72 k-points) on 16 vCPUs, summing to 99 s.", "r²SCAN+rVV10 relaxation (12 atoms, 48 k-points, spin-polarised, 5 steps): 9 s on 16 vCPUs (AMD EPYC).", "r²SCAN+rVV10 single point with band energies, 2 runs (24 atoms, 72 k-points, spin-polarised): 70 s (bands at 29 k-points) and 1.8 min (bands at 68 k-points) on 16 vCPUs (Intel Xeon).", "Together these used 95 vCPU-minutes."]}}